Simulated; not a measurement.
{"title": "XeF₂ breaking its Xe–F bond, on bare IrO₂(110)", "sort": "an etchant's dissociation", "process": "chemical etching, by neutral molecules or atoms in a vacuum, with no ions, light or solvent", "equation": "the surface + XeF₂(g) → F (on 1 Ir) + XeF (on 1 Ir by its Xe, 2.7 Å away)", "notation": "A star marks an atom that is bound to the rest of the solid, a dot a dangling bond, and (g) one molecule or atom in the gas.", "surface": "bare IrO₂(110).", "molecules": ["XeF₂, xenon difluoride"], "series": [{"series": "A molecule breaks one of its bonds on a bare surface (the surface: bare IrO₂(110))", "what_changes": "the etchant", "here": "XeF₂"}, {"series": "A molecule breaks one of its bonds on a bare surface (the etchant: XeF₂)", "what_changes": "the surface and its site", "here": "bare IrO₂(110)"}], "method": {"slab": "The slab was cut from the bulk crystal, with 3 trilayers. The lowest is held at the bulk's places. For this record DFT relaxed all but the 36 held atoms of the slab's 108 (Ir₃₆O₇₂), in a periodic cell of 11.40 by 11.40 Å at 113° (1.20 nm²) that is 27.5 Å high.", "dft": "Plane-wave PAW DFT, with a cutoff of 570 eV (around which the plane waves fade out), a 3×3 mesh of k-points centred on Γ, Gaussian smearing of 0.2 eV and a dipole correction. Each gas is one molecule in a box, at the same cutoff. Structures were converged on r²SCAN+rVV10's own forces, to 0.03 eV/Å unless a doubt says otherwise, by our optimiser, in which a learned potential only chooses the next point. Each energy is then a single point with a search for lower electronic states, magnetic ones included. The values in rev-vdW-DF2 and RPBE are such single points on r²SCAN+rVV10's structures, and not those methods' own minima or saddles. RPBE has no dispersion term, so can put a state that dispersion binds, as it does a large adsorbed molecule, far too high.", "search": "Paths were searched with the potential PET-MAD (PET-MAD-S 1.6, learned from r²SCAN without spin), with D3(BJ) added. From 1 choice of reacting atoms it relaxed 80 poses with the bonds half made, tried to climb from 16 of them to saddles, and drove the bonds from 10 other starts, and found 10 paths, repeats included. One of the lowest paths was then tried in DFT. A lower path, or another reaction altogether, may exist. Any barrier between the gas and the path's start wasn't searched for in DFT. Beside those counts, a second search from 40 new starts, with another learned potential, offered DFT one further path. The lowest product was sought from poses of the whole gas, and then by 393 relaxations in another learned potential, with the fragments set down at random sites or as in like cases' products. DFT relaxed 4 of the forms that those searches gave. The times that are listed leave out those searches' runs on the potentials.", "zero_point_terms": "They are harmonic, from the vibrations of 9 atoms at and around the reacting bonds, with all the others held."}, "known_errors": ["This sort of step hasn't been checked against measurements. Where 17 saddles from the same search were set against experiments, mostly for small molecules on silicon and metals, r²SCAN+rVV10's energy from the gas was off by 0.38 eV on average (70% of their mean size), and too low in 16. In a related check of 14 measured bonds of H, O, Cl and I atoms to metals, r²SCAN+rVV10 overbound by a mean 12% (28% in the four with a halogen), where RPBE erred by 5%.", "In a random 44 steps with a whole barrier, a harder search from another seed moved that by a mean 0.04 eV (3%), and lowered no highest saddle by over 0.05 eV, but in two it found only a barrier 0.3 or 0.5 eV (5 or 48%) higher. Of eight with a partial or stray path, it lowered one by 1.05 eV (75% of those barriers' mean). Of 11 with no barrier, it gave a saddle in one. ", "Energies are electronic ones, extrapolated to no smearing, with no zero-point, thermal or entropy terms and no spin–orbit coupling. They hold for this slab and coverage, and the slab's size wasn't varied for this case."], "doubts": ["Some of these results are doubtful; see the notes after them."], "reacting_bonds": {"mechanism_searched": "One Xe–F bond parts. The halves were drawn towards open atoms of the surface, but are free to end anywhere, or to part further.", "site_and_mechanism": "with only F drawn to Ir", "bonds_to_break": ["F110–Xe109"], "pairs_that_the_search_drew_together": ["Ir79–F110"]}, "outcome": "No barrier was found along this path. DFT followed it downhill to the reacted state. It starts 0.38 eV below the reactants apart, with the gas's nearest atom 3.3 Å from one of the surface's.", "values": [{"quantity": "barrier from the path's start to its end", "definition": "No saddle was found, in r²SCAN+rVV10. The other methods didn't test that.", "eV": {"r²SCAN+rVV10": 0.0}}, {"quantity": "reaction energy", "definition": "The energy of the path's end less that of the reactants apart. It's negative where the step releases energy. The product is the minimum in which this path ends, and may not be the lowest.", "eV": {"r²SCAN+rVV10": -2.87, "rev-vdW-DF2": -2.61, "RPBE": -1.92}, "agreement": "The slab's 2 methods with dispersion agree on the sign, and span 0.26 eV, or 9% of r²SCAN+rVV10's value. RPBE, without dispersion, has the same sign as r²SCAN+rVV10.", "zero_point_term_to_add_eV": {"r²SCAN+rVV10": 0.04}}], "notes": ["A separate search over sites and conformers found no product of this equation alone that lies more than 0.05 eV below this path's.", "In rev-vdW-DF2 the atoms' moments differ much from r²SCAN+rVV10's in the path's end.", "In RPBE the atoms' moments differ much from r²SCAN+rVV10's in the path's end."], "states": {"about": "All of these are r²SCAN+rVV10's, unless a key names another method. An atom's number is its place in the cell, and a bonded neighbour is any atom within about 1.3 times the sum of the covalent radii, which at a saddle can be a mere contact. Energies count from the surface before the step, with any arriving gas far away. Atoms' moments are Hirshfeld's. Where a molecule has no bound empty level, its LUMO is a state of its box. A d band's centre is taken from 10 eV below the Fermi level to 5 eV above. The dipole is the whole cell's, and is positive where its positive end is on top.", "in_order": [{"state": "the surface before the step", "is": "a minimum", "bonded_neighbours_Å": {"Ir79": "O67 1.92, O100 1.99, O101 1.99, O93 2.00, O91 2.00"}, "bader_charges_e": {"Ir79": 1.64}, "work_function_eV": 6.09, "d_band_centres_from_the_fermi_level_eV": {"Ir79": -2.06}, "dipole_e_Å": -0.02}, {"state": "the arriving gas", "is": "a molecule of XeF₂", "lengths_Å": {"F110–Xe109": 1.99}, "bonded_neighbours_Å": {"Xe109": "F110 1.99, F111 1.99", "F110": "Xe109 1.99"}, "bader_charges_e": {"Xe109": 1.21, "F110": -0.6}, "homo_lumo_gap_eV": {"r²SCAN+rVV10": 4.71}}, {"state": "the path's start", "is": "no minimum, but the point from which DFT's free relaxation began, as the potential's search placed it", "energy_eV": -0.38, "lengths_Å": {"F110–Xe109": 2.01, "Ir79–F110": 3.27}}, {"state": "the path's end", "is": "a minimum", "energy_eV": -2.87, "lengths_Å": {"F110–Xe109": 3.42, "Ir79–F110": 1.9}, "bonded_neighbours_Å": {"Ir79": "F110 1.90, O67 1.96, O91 1.98, O93 1.98, O100 1.98, O101 1.99", "Xe109": "F111 2.15, Ir81 2.71", "F110": "Ir79 1.90"}, "bader_charges_e": {"Ir79": 1.96, "Xe109": 0.58, "F110": -0.57, "sum over the atoms from the gas": -0.6}, "moments_muB": {"cell": -0.4, "Ir79": 0.26, "Xe109": 0.01, "F110": 0.05}, "work_function_eV": 7.65, "dipole_e_Å": -1.07, "other_bonds_since_the_reactants": "Ir81–Xe109 formed"}]}, "structures": {"about": "Positions in Å of the reacting groups and the atoms that hold them, with the vacuum along +z. The minima and saddles are r²SCAN+rVV10's. The slab is periodic in its plane, so two bonded atoms may be printed a cell apart.", "the path's start": "O67 7.93 6.20 11.58; Ir79 7.78 5.97 13.49; Ir81 5.15 7.72 13.46; O91 9.77 6.10 13.61; O93 7.14 7.85 13.62; O100 5.80 5.84 13.53; O101 8.43 4.09 13.53; Xe109 7.71 7.24 18.27; F110 7.80 5.91 16.76; F111 7.60 8.52 19.78", "the path's end": "O67 7.86 6.11 11.56; Ir79 7.82 6.03 13.52; Ir81 5.20 7.78 13.58; O91 9.80 6.17 13.54; O93 7.19 7.91 13.58; O100 5.84 5.90 13.53; O101 8.46 4.15 13.49; Xe109 5.07 7.81 16.28; F110 7.82 5.97 15.42; F111 4.86 7.92 18.42"}, "notes_on_the_results": {"doubts": ["This thin slab shears by about 0.2 Å across its rows, which a thick one may not."]}, "run_times": ["search for the step's paths with the learned potential PET-MAD and D3(BJ) (111 atoms): 953 s on 16 vCPUs (AMD EPYC).", "starts for a second search with the learned potential PET-MAD and D3(BJ) (111 atoms): 457 s on 8 vCPUs (AMD EPYC).", "searches for saddles and their ends with a learned potential, and not DFT (111 atoms): 40 s on one shared H100.", "single points on a second search's paths with the learned potential PET-MAD and D3(BJ) (111 atoms): 58 s on 4 vCPUs (AMD EPYC).", "r²SCAN+rVV10 relaxation, with the learned potential PET-MAD choosing the steps, 5 runs (108 to 111 atoms): 258 to 1,285 s each on 16 vCPUs (AMD EPYC 9755, Intel Xeon 6975P-C, Intel Xeon Platinum 8488C).", "r²SCAN+rVV10 single point, with a search for lower electronic states, 7 runs (108 to 111 atoms): 965 to 12,779 s each on 16 vCPUs (AMD EPYC, AMD EPYC 9755, Intel Xeon, Intel Xeon 6975P-C).", "r²SCAN+rVV10 relaxation of a molecule in the DFT code, with the learned potential PET-MAD choosing the steps (3 atoms): 23 s on 8 vCPUs (AMD EPYC).", "r²SCAN+rVV10 single point of a molecule in the DFT code, with a search for lower electronic states (3 atoms): 21 s on 8 vCPUs (AMD EPYC).", "r²SCAN+rVV10 search for saddles and their ends in the DFT code, with the learned potential PET-MAD choosing the steps (111 atoms): 1,456 s on 16 vCPUs (AMD EPYC).", "rev-vdW-DF2 single point of a molecule in the DFT code, with a search for lower electronic states (3 atoms): 26 s on 8 vCPUs (Intel Xeon).", "RPBE single point of a molecule in the DFT code, with a search for lower electronic states (3 atoms): 15 s on 8 vCPUs (Intel Xeon).", "rev-vdW-DF2 single point, with a search for lower electronic states (108 atoms): 475 s on 16 vCPUs (AMD EPYC).", "RPBE single point, with a search for lower electronic states (108 atoms): 796 s on 16 vCPUs (AMD EPYC).", "rev-vdW-DF2 single point, with a search for lower electronic states (111 atoms): 375 s on 32 vCPUs (AMD EPYC 9755).", "RPBE single point, with a search for lower electronic states (111 atoms): 450 s on 32 vCPUs (Intel Xeon).", "r²SCAN+rVV10 force constants by finite differences in the DFT code, 2 runs (108 to 111 atoms): 2,453 to 2,581 s each on 16 vCPUs (AMD EPYC).", "r²SCAN+rVV10 force constants by finite differences in the DFT code (3 atoms): 111 s on 8 vCPUs (Intel Xeon)."]}